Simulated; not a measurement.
{"film": "Rh", "face": "Rh(111)", "precursor": "Rh(CH2CHCH2)(CO)2", "co_reactants": ["N2H4"], "about": "A calculated cycle of thermal atomic layer deposition (ALD), in growth on one face of the film itself, so it says nothing of nucleation on another material. Its values are calculated, and use a measurement only where they say so. The precursor and the process may never have been tried, and volatility wasn't calculated. * marks an adsorbed species, (g) a gas and (s) a solid. Formulas show which atoms are joined, and no multiple bonds.", "caveat": "In rev-vdW-DF2's tests of this slab with Cl, CO and an adatom, a finer k-mesh than the energies' moved an energy of adsorption by up to 0.01 eV (0.6%), a wider cell (where the site was the same) by 0.04 eV (2.1%), and more held layers by 0.06 eV (3.0%), where the percentages are of those energies' mean size. The clean slab has no moment in rev-vdW-DF2, but r²SCAN+rVV10 has a magnetic state that is 3 meV an atom lower, which isn't used.", "series": ["Thermal ALD on Rh(111) with N2H4, in which the metal's precursor changes", "Thermal ALD on Rh(111) from Rh(CH2CHCH2)(CO)2, in which the co-reactant changes", "Thermal ALD from Rh(CH2CHCH2)(CO)2 and N2H4, in which the film or its face changes"], "conditions": "Rh(CH2CHCH2)(CO)2 at 10 Pa for 2 s, then N2H4 at 100 Pa for 10 s, each followed by 5 s in vacuum.", "method": {"slab": "The slab was cut from the crystal at rev-vdW-DF2's lattice (a = 3.811 Å), and is 6.6 Å thick, with its lowest 50% of atoms held.", "dft": "Plane-wave PAW DFT in our DFT code. Each adsorbed fragment and each step was calculated alone on a slab about 11 to 14 Å wide. Learned potentials proposed poses and paths, and rev-vdW-DF2 gave the structures and the adsorbates' harmonic vibrations. r²SCAN+rVV10, optB88-vdW and RPBE are single points on those. optB88-vdW is close kin to rev-vdW-DF2, so their agreement shows little. RPBE has no dispersion, and can leave a molecule unbound on those structures, which acts as a false barrier to its landing, so its kinetics means little for bulky precursors.", "network": "The steps were listed by rule: the loss of each ligand, the scissions of small fragments, chosen transfers of H and of ligands, and the ways to volatile products. A step outside that list may be faster. A metal complex or silane that any of our cycles doses is taken only in the pose in which it lands, even where a step makes it on the face. Some have a form that is lower by 0.2 to about 2 eV, so such a step can be far too slow. A larger ligand breaks down only by the one or two routes that a rough search with the learned potential PET-MAD found easiest, and takes H in one order. That choice matters: for one Ru precursor, adding other cycles' carbon fragments cut the growth 7 to 600 times, and the precursor's own deposition thousands of times.", "rates": "Harmonic transition-state theory, on the adsorbates' own modes less a saddle's lowest, with those under 50 cm⁻¹ raised to that, and ideal gases with their full entropy. There's no tunnelling, and equivalent paths count once. Diffusion and a molecule's landing in its adsorbed state are assumed to have no barrier. An atom joins or leaves a solid, with no barrier, as a bare adatom. On a flat face a lone one usually lies well above the solid, so the last ligand may leave more easily at a real step or island. A metal atom can also do so with one of the face's O, as at a kink, and in a further run with one halogen. Either can give etching, which may or may not be real. Where DFT's layers of a compound film's own elements, or of Al or Zn, gather into islands, atoms also pass straight between those and the solids, which can speed etching as well as growth, though a step's values are a lone adatom's. Other atoms first have to leave theirs.", "simulation": "Our own mean-field rate equations, with 15 sites a nm² and nothing fitted to measurements, ran from the clean face for up to 100 cycles. Residues can go on building up for thousands, so even a growth that isn't marked as still changing may later fall, or stop. By-products never return, one with a metal, Si or B but no C or H leaves no faster than its vapour pressure in that functional allows (where it isn't also a reactant, and the calculated solids and 100 Pa of O2 can make it up; RPBE's is often many powers of ten above the others', and can give false etching), and the face keeps its structure. In a cycle, residues stay on top and block the face, and a solid that their chemical potentials favour is only noted. The precursor was also run by itself, on the steps that all its cycles on this face share, and once more with its metal's carbides, nitrides, oxides and phosphides free to grow and one atomic layer of the film within reach. Any carbon of its own can also become graphite, with no barrier, in a third such run, and in no other. In those three its own O, and its N except on a nitride, are crowded as its other fragments are. No other solid has a surface of its own, so the model can miss the growth of an oxide that ends a real window. The cycles ended sooner only where they repeated exactly, or were very slow to integrate. Any others are marked as still changing if their deposit varied by over 5% plus 0.005 atoms a nm² in the last 30, unless they swing. A swing's mean can depend on the time steps. Bare foreign adatoms that are under 1e-20 a site name no solid, unless the face also holds islands of them, or bare carbon chains.", "crowding": "A fragment's binding weakens as in DFT's layers of it, or of one with the same two or more atoms other than H, and steeply beyond the densest, which a small cell can make too sharp for a large ligand. Any other, and NH3, is raised by the layer's spreading pressure times its van der Waals footprint, and if it's volatile by at most its binding. Any attraction in DFT's layers is left out, unless single atoms gather into islands. A gas with a calculated vapour pressure counts as volatile above 1e-4 Pa, a sharp switch that can itself start or stop the growth. Only this cycle's own layers lend their curves, so another cycle on this face may crowd the same fragment differently. A molecule that may lie on top of the layer takes almost no room, so one that evaporates slowly can pile up past a layer. A metal complex's saddle is raised as its reactants are, and any other by the mean of its two sides. There are no hydrogen bonds between unlike species, so NH3 and H2O are hindered too much. In 5678 of our rev-vdW-DF2 calculations of a fragment or a saddle in a layer of another, made after this rule was chosen, the mean rise was 0.52 eV, and 0.80 eV by this rule, whose mean error was 0.50 eV (77% of the rises' mean size). 40% of those layers were of O, CO, Cl or F, and 75% on pure metals. A full layer can jam, since a step's products need their whole size in it, which can give a false lack of growth. Growth can be very sensitive to those sizes: making one residue 7% smaller cut one cycle's a hundredfold, and giving fragments that differ only in H their own sizes, in place of one, moved some onsets by over 200 K, in several functionals alike. The model also assumes that H crowds only H, that bare metal atoms crowd only each other, that a co-reactant's own O, N, halogen, Si, B, Al or Zn species crowd only each other (but for O beside a halide or oxide precursor), and that all the rest crowd each other. In DFT's layers those groups do crowd each other. The assumption stands in for a real layer's defects and for reactions on top of it, so the groups' amounts can add up to more than a real face holds. One further run has a single group. Where a layer was calculated in two cells, and its lone fragment binds more strongly in the wider one than in the narrower, that gain is left out, as is any smaller repulsion."}, "checks_against_measurements": ["This model missed our pass mark against published processes (70% of each outcome right, and temperatures within 50 K, better than guessing their median and 75% in order). So did an earlier version, whose cases guided its changes. It ran at its own doses, on flat faces, and is fitted to no case, but wasn't built blind to any. Growth counted, self-limited or not, at any temperature that the paper tried, unless one foreign solid stayed favoured. The figures are rev-vdW-DF2's. Its new cases are too few for a pass. Of 6 processes that grew the metal, it grew it in 3, but all of those are just old cases with one more dose. In 6 that grew an oxide or a nitride, it grew no metal, but nothing else either. For 7 precursors, its temperatures of decomposition were a mean 219 K from the published ones (42% of the absolute temperature; +162 K with its sign), or 120 K (23%; +40 K) if their carbon can become graphite, against 85 K for guessing their median. Many of the published ones are only upper bounds, and one is disputed. On the old cases, which are no test of the changes, it grew the metal in 19 of the 24 that did (RPBE in 4, and rev-vdW-DF2 in 2 if every adsorbate crowds every other), and wrongly in 3 of the 11 that didn't. It was off by 78 K (16%; +58 K) in 18 lowest reported temperatures of growth, against 47 K for guessing, and by 267 K (50%; +255 K) in 8 of decomposition, or 126 K (24%; +37 K) with graphite, against 86 K. Temperatures outside 50 to 650 °C count as those ends, and without graphite 9 of the 15 precursors didn't decompose below 650 °C. Most of the processes that grew the metal burn the ligands of Ru, Rh or Ir, and none confirms the model's growth from a chloride, or of a silicide or an aluminide.", "Against the tabulated enthalpies of 26 whole reactions of 12 precursors (halides, carbonyls and RuO₄), for each molecule of precursor, the mean absolute error was 1.57 eV (47% of the mean size) in rev-vdW-DF2, 1.59 (47%) in r²SCAN+rVV10, 1.94 (57%) in optB88-vdW and 1.76 (52%) in RPBE. Every one was too far uphill in every method, so the methods' spread doesn't show this error. VASP repeated three of them in all but RPBE, and was a further 0.05 to 0.36 eV uphill (2% to 13% of the error). In rev-vdW-DF2, 93 differences between them of over 0.3 eV (5.1 on average) were 15% off, and 95% had the right sign. So rev-vdW-DF2 missed our pass mark (0.5 eV and 15%). For 3 that burn two precursors' ligands, the mean absolute error was 5.53 eV (8.9% of the mean size) in rev-vdW-DF2, 4.46 (7.1%) in r²SCAN+rVV10, 5.67 (9.1%) in optB88-vdW and 4.88 (7.8%) in RPBE. So rev-vdW-DF2 missed our pass mark (the same).", "Against 15 barriers of small molecules on Ru, Rh, Ir and NiAl, derived from measurements (three are those of functionals that match molecular beams, one of them RPBE), the mean absolute error was 0.41 eV (46% of the mean size) in rev-vdW-DF2, 0.50 (55%) in r²SCAN+rVV10, 0.35 (39%) in optB88-vdW and 0.16 (18%) in RPBE. On average rev-vdW-DF2 put the 7 from the gas 0.56 eV (77%) too low, the 5 splittings on the surface 0.29 eV (31%) too low and the 3 recombinations 0.28 eV (22%) too high. In rev-vdW-DF2, 29 differences between them of over 0.2 eV (0.87 on average) were 58% off, and 86% had the right sign. So rev-vdW-DF2 missed our pass mark (0.2 eV and 25%, with differences under 50% off and 85% right in sign). RPBE met it. Trends between faces are barely tested. No measured case had a halogen, a precursor or a large ligand, or was on Mo or a silicide.", "Against 9 binding energies of H, O and small molecules on Ru, Rh and Ir, derived from measurements, the mean absolute error was 0.33 eV (29% of the mean size) in rev-vdW-DF2, 0.49 (43%) in r²SCAN+rVV10, 0.33 (29%) in optB88-vdW and 0.29 (25%) in RPBE. In rev-vdW-DF2, all of them were too strong. RPBE's error is mostly that of NH₃ and two alkanes, which it binds too weakly or not at all. In rev-vdW-DF2, 7 differences between them of over 0.2 eV (0.61 on average) were 25% off, and 100% had the right sign. So rev-vdW-DF2 missed our pass mark (0.2 eV and 25%, with differences under 50% off and 85% right in sign). Trends between faces are barely tested. No measured case had a halogen, a precursor or a large ligand, or was on Mo or a compound."], "this_network": {"fragments": 60, "steps": {"with a saddle": 98}, "layers": 17}, "how_steps_are_given": "Each functional's list is the reaction energy and the barrier (electronic, in eV), and log10 of the rate constant per second at 200, 300 and 400 °C. All are for the bare face, and count from reactants that lie apart, so crowding changes them. A rate is the constant times each reactant's coverage, and a landing's is for one site at its dose's pressure. The bonds and the prefactor are rev-vdW-DF2's, and the prefactor goes with the electronic barrier at 300 °C. The lists of fastest steps rank only scissions, chosen transfers and desorption, and not additions or most other reverse steps, which may be faster.", "cycle": {"simulation": "rev-vdW-DF2's at 250 °C", "outcome": "self-limited growth", "its last cycle's balance for each Rh atom, to two figures, without traces but with side reactions, which an endless supply of gas can make huge": "Rh(CH2CHCH2)(CO)2(g) + 14 N2H4(g) → Rh(s) + 0.35 C2H2(g) + 4.2 NHNH(g) + 2.3 HCN(g) + 2 CO(g) + 26 H2(g) + 9 N2(g)", "route": "One closed route along that cycle's net flows, for one unit of Rh. Others run beside it, so its net reaction needn't be the balance.", "net": {"reaction": "Rh(CH2CHCH2)(CO)2(g) + 3/2 N2H4(g) → Rh(s) + 3 HCN(g) + 2 CO(g) + 4 H2(g)", "electronic energy, and free energy at 200, 300 and 400 °C with each gas at 1 bar, in eV": {"rev-vdW-DF2": [4.62, -0.67, -1.54, -2.41], "r²SCAN+rVV10": [5.21, -0.08, -0.95, -1.82], "optB88-vdW": [4.29, -1.0, -1.87, -2.74], "RPBE": [4.3, -0.98, -1.85, -2.73]}, "agreement": "The functionals agree on the sign at 300 °C, where they differ by up to 0.92 eV, or 59% of its mean size.", "by_other_methods": {"about": "Enthalpy at 298 K, partly from measurement. The gases and the solid's free atoms are in each method, in Gaussians, with rev-vdW-DF2's vibrations. The atoms condense by their elements' measured enthalpies of sublimation (CRC Handbook, 2000), and a compound forms from its elements in rev-vdW-DF2. It has no spin–orbit coupling, whose lowering of a heavy atom would put deposition further downhill. No rate or simulation uses it. Against the tabulated enthalpies of 12 reductions of gaseous halides and oxides by H₂, the mean absolute error was 0.46 eV (20% of the mean size) in ωB97M-V, 0.55 (23%) in ωB97M(2) and 0.35 (15%) in CCSD(T). So ωB97M-V missed our pass mark (0.5 eV and 15%). On the 26 reactions by which the slabs' methods were checked, the mean absolute error was 0.72 eV (21% of the mean size) in ωB97M-V, 0.85 (25%) in ωB97M(2) and 0.32 (9.4%) in CCSD(T). On the 3 that burn ligands, the mean absolute error was 1.68 eV (2.7% of the mean size) in ωB97M-V, 1.68 (2.7%) in ωB97M(2) and 0.32 (2.1%) in CCSD(T) (on the 1 that gave a value). No scored case had Rh or Ir.", "enthalpy_at_25_°C_eV": {"CCSD(T)": 2.32, "ωB97M-V": 2.41, "ωB97M(2)": 2.72}}}, "doses": [{"dose": "Rh(CH2CHCH2)(CO)2", "sum": "Rh(CH2CHCH2)(CO)2(g) → Rh(s) + CCHC* + 2 CO(g) + 2 H2(g)", "steps": [{"step": "Rh(CH2CHCH2)(CO)2(g) → Rh(CH2CHCH2)(CO)2*", "rev-vdW-DF2": [-3.27, 0.0, 3.8, 3.7, 3.7], "r²SCAN+rVV10": [-3.78, 0.0, 3.8, 3.7, 3.7], "optB88-vdW": [-3.25, 0.0, 3.8, 3.7, 3.7], "RPBE": [-1.63, 0.0, 3.8, 3.7, 3.7]}, {"step": "Rh(CH2CHCH2)(CO)2* → Rh(CH2CHCH)(CO)2* + H*", "rev-vdW-DF2": [-0.18, 0.69, 6.8, 7.7, 8.4], "r²SCAN+rVV10": [-0.32, 0.57, 8.0, 8.7, 9.3], "optB88-vdW": [-0.02, 0.89, 4.6, 5.9, 6.8], "RPBE": [0.27, 1.21, 1.2, 3.1, 4.5], "bonds_at_the_saddle": "C–H 1.56 Å", "log10_prefactor": 13.8}, {"step": "Rh(CH2CHCH)(CO)2* → Rh(CO)2* + CH2CHCH*", "note": "Its top is the highest of several saddles.", "rev-vdW-DF2": [0.06, 7.0, 8.2, 9.0], "r²SCAN+rVV10": [0.01, 0.66, 6.9, 8.0, 8.8], "optB88-vdW": [0.12, 0.65, 6.9, 8.1, 8.9], "RPBE": [0.15, 0.61, 7.3, 8.4, 9.2], "bonds_at_the_saddle": "Rh–C 3.49 Å", "log10_prefactor": 13.8}, {"step": "Rh(CO)2* → Rh(CO)* + CO*", "rev-vdW-DF2": [0.16, 0.29, 10.0, 10.6, 11.0], "r²SCAN+rVV10": [0.25, 0.35, 9.4, 10.1, 10.5], "optB88-vdW": [0.13, 0.24, 10.6, 11.0, 11.4], "RPBE": [0.0, 0.12, 11.8, 12.0, 12.2], "bonds_at_the_saddle": "Rh–O 3.14 Å", "log10_prefactor": 13.1}, {"step": "CH2CHCH* → CH2CHC* + H*", "rev-vdW-DF2": [-0.22, 0.32, 10.7, 11.1, 11.4], "r²SCAN+rVV10": [-0.28, 0.3, 10.9, 11.3, 11.5], "optB88-vdW": [-0.15, 0.4, 9.9, 10.4, 10.8], "RPBE": [-0.17, 0.38, 10.1, 10.6, 11.0], "bonds_at_the_saddle": "C–H 1.57 Å", "log10_prefactor": 13.9}, {"step": "CH2CHC* → CHCHC* + H*", "rev-vdW-DF2": [0.02, 0.55, 8.4, 9.2, 9.8], "r²SCAN+rVV10": [-0.09, 0.49, 9.1, 9.8, 10.3], "optB88-vdW": [0.13, 0.66, 7.2, 8.2, 9.0], "RPBE": [0.15, 0.68, 7.0, 8.1, 8.9], "bonds_at_the_saddle": "C–H 1.58 Å", "log10_prefactor": 14.1}, {"step": "CHCHC* → CCHC* + H*", "rev-vdW-DF2": [0.23, 0.75, 6.4, 7.6, 8.4], "r²SCAN+rVV10": [0.19, 0.75, 6.4, 7.6, 8.4], "optB88-vdW": [0.32, 0.84, 5.5, 6.8, 7.8], "RPBE": [0.29, 0.81, 5.8, 7.1, 8.0], "bonds_at_the_saddle": "C–H 1.63 Å", "log10_prefactor": 14.2}, {"step": "Rh(CO)* → Rh* + CO*", "rev-vdW-DF2": [0.14, 0.35, 9.2, 9.9, 10.3], "r²SCAN+rVV10": [0.17, 0.31, 9.6, 10.2, 10.6], "optB88-vdW": [0.18, 0.34, 9.3, 9.9, 10.4], "RPBE": [0.25, 0.42, 8.5, 9.3, 9.8], "bonds_at_the_saddle": "Rh–C 2.54 Å", "log10_prefactor": 12.9}, {"step": "CO* → CO(g)", "times": "2", "rev-vdW-DF2": [2.1, 2.1, -5.7, -1.9, 0.7], "r²SCAN+rVV10": [2.3, 2.3, -7.8, -3.7, -0.8], "optB88-vdW": [2.0, 2.0, -4.6, -1.0, 1.5], "RPBE": [1.58, 1.58, -0.2, 2.7, 4.6], "log10_prefactor": 16.6}, {"step": "2 H* → H2*, with no saddle by assumption", "times": "2", "note": "Many starts of H2* fell apart as they relaxed on the learned potential PET-MAD, so the simulation lets it split and rejoin with no saddle, beside any path that has one. DFT didn't test that.", "reaction_energy_eV": {"rev-vdW-DF2": 0.57, "r²SCAN+rVV10": 0.62, "optB88-vdW": 0.53, "RPBE": 0.53}}, {"step": "H2* → H2(g)", "times": "2", "rev-vdW-DF2": [0.47, 0.47, 9.4, 10.2, 10.7], "r²SCAN+rVV10": [0.65, 0.65, 7.4, 8.6, 9.3], "optB88-vdW": [0.39, 0.39, 10.3, 10.9, 11.3], "RPBE": [0.22, 0.22, 12.0, 12.3, 12.6], "log10_prefactor": 14.3}, {"step": "Rh* → Rh(s)", "reaction_energy_eV": {"rev-vdW-DF2": -1.55, "r²SCAN+rVV10": -1.62, "optB88-vdW": -1.47, "RPBE": -1.36}}]}, {"dose": "N2H4", "sum": "3/2 N2H4(g) + CCHC* → 3 HCN(g) + 2 H2(g)", "steps": [{"step": "N2H4(g) → N2H4*", "times": "3/2", "rev-vdW-DF2": [-1.56, 0.0, 5.2, 5.1, 5.1], "r²SCAN+rVV10": [-1.76, 0.0, 5.2, 5.1, 5.1], "optB88-vdW": [-1.52, 0.0, 5.2, 5.1, 5.1], "RPBE": [-0.6, 0.0, 5.2, 5.1, 5.1]}, {"step": "CCHC* → CHC* + C*", "rev-vdW-DF2": [-0.02, 1.13, 2.1, 4.2, 5.6], "r²SCAN+rVV10": [-0.18, 1.13, 2.2, 4.2, 5.6], "optB88-vdW": [0.04, 1.13, 2.2, 4.2, 5.6], "RPBE": [0.07, 1.18, 1.6, 3.7, 5.2], "bonds_at_the_saddle": "C–C 2.15 Å", "log10_prefactor": 14.1}, {"step": "N2H4* → 2 NH2*", "times": "3/2", "rev-vdW-DF2": [-1.3, 0.39, 9.8, 10.4, 10.8], "r²SCAN+rVV10": [-1.44, 0.49, 8.8, 9.5, 10.1], "optB88-vdW": [-1.33, 0.33, 10.4, 10.9, 11.2], "RPBE": [-1.26, 0.33, 10.4, 10.9, 11.2], "bonds_at_the_saddle": "N–N 2.05 Å", "log10_prefactor": 13.8}, {"step": "NH2* → NH* + H*", "times": "3", "rev-vdW-DF2": [-0.28, 0.91, 5.2, 6.6, 7.6], "r²SCAN+rVV10": [-0.34, 0.91, 5.1, 6.5, 7.6], "optB88-vdW": [-0.22, 0.98, 4.4, 6.0, 7.1], "RPBE": [-0.19, 1.01, 4.0, 5.7, 6.8], "bonds_at_the_saddle": "N–H 1.41 Å", "log10_prefactor": 14.6}, {"step": "NH* → H* + N*", "times": "3", "rev-vdW-DF2": [0.08, 1.17, 2.4, 4.3, 5.7], "r²SCAN+rVV10": [-0.01, 1.18, 2.2, 4.2, 5.6], "optB88-vdW": [0.15, 1.23, 1.8, 3.8, 5.3], "RPBE": [0.13, 1.2, 2.0, 4.0, 5.4], "bonds_at_the_saddle": "N–H 1.46 Å", "log10_prefactor": 14.6}, {"step": "CHC* + H* → C2H2*", "rev-vdW-DF2": [-0.27, 0.7, 6.0, 7.3, 8.3], "r²SCAN+rVV10": [-0.17, 0.75, 5.4, 6.8, 7.8], "optB88-vdW": [-0.4, 0.7, 6.0, 7.3, 8.3], "RPBE": [-0.39, 0.7, 6.0, 7.3, 8.2], "bonds_at_the_saddle": "C–H 1.61 Å", "log10_prefactor": 13.5}, {"step": "C2H2* → 2 CH*", "rev-vdW-DF2": [-0.46, 0.68, 6.0, 7.1, 8.0], "r²SCAN+rVV10": [-0.57, 0.65, 6.3, 7.4, 8.2], "optB88-vdW": [-0.4, 0.73, 5.4, 6.7, 7.6], "RPBE": [-0.4, 0.72, 5.5, 6.8, 7.7], "bonds_at_the_saddle": "C–C 2.31 Å", "log10_prefactor": 13.1}, {"step": "CH* → C* + H*", "times": "2", "rev-vdW-DF2": [0.28, 1.03, 3.5, 5.2, 6.4], "r²SCAN+rVV10": [0.17, 0.98, 3.9, 5.6, 6.8], "optB88-vdW": [0.35, 1.09, 2.8, 4.6, 5.9], "RPBE": [0.37, 1.1, 2.7, 4.5, 5.9], "bonds_at_the_saddle": "C–H 1.61 Å", "log10_prefactor": 14.2}, {"step": "C* + N* → CN*", "times": "3", "rev-vdW-DF2": [0.47, 1.88, -6.2, -2.8, -0.4], "r²SCAN+rVV10": [0.58, 2.05, -8.1, -4.3, -1.6], "optB88-vdW": [0.36, 1.87, -6.2, -2.8, -0.3], "RPBE": [0.3, 1.81, -5.5, -2.2, 0.2], "bonds_at_the_saddle": "C–N 1.84 Å", "log10_prefactor": 13.7}, {"step": "CN* + H* → HCN*", "times": "3", "rev-vdW-DF2": [-0.02, 0.82, 4.6, 6.1, 7.2], "r²SCAN+rVV10": [0.11, 0.87, 4.0, 5.6, 6.8], "optB88-vdW": [-0.05, 0.84, 4.4, 5.9, 7.0], "RPBE": [-0.04, 0.81, 4.6, 6.1, 7.2], "bonds_at_the_saddle": "C–H 1.44 Å", "log10_prefactor": 13.3}, {"step": "HCN* → HCN(g)", "times": "3", "rev-vdW-DF2": [1.53, 1.53, 0.9, 3.6, 5.5], "r²SCAN+rVV10": [1.79, 1.79, -1.9, 1.4, 3.6], "optB88-vdW": [1.42, 1.42, 2.1, 4.7, 6.4], "RPBE": [0.79, 0.79, 8.8, 10.2, 11.1], "log10_prefactor": 17.1}, {"step": "2 H* → H2*", "times": "2", "rev-vdW-DF2": [0.57, 0.59, 7.6, 8.9, 9.8], "r²SCAN+rVV10": [0.62, 0.63, 7.1, 8.5, 9.4], "optB88-vdW": [0.53, 0.57, 8.1, 9.3, 10.1], "RPBE": [0.53, 0.55, 8.1, 9.3, 10.1], "bonds_at_the_saddle": "H–H 1.17 Å", "log10_prefactor": 14.1}, {"step": "H2* → H2(g)", "times": "2", "values": "as above"}]}]}, "competing_reactions": {"fastest_steps_of_each_reactant_and_ligand": {"Rh(CH2CHCH2)(CO)2*": [{"step": "Rh(CH2CHCH2)(CO)2* → Rh(CH2CHCH2)(CO)* + CO*", "rev-vdW-DF2": [-0.11, 0.25, 10.7, 11.1, 11.5], "r²SCAN+rVV10": [-0.1, 0.24, 10.8, 11.3, 11.6], "optB88-vdW": [-0.07, 0.26, 10.6, 11.1, 11.4], "RPBE": [-0.14, 0.22, 11.1, 11.5, 11.7], "bonds_at_the_saddle": "Rh–C 2.76 Å", "log10_prefactor": 13.4}, {"step": "Rh(CH2CHCH2)(CO)2* → Rh(CO)2* + CH2CHCH2*", "note": "Its top is the highest of several saddles.", "rev-vdW-DF2": [-0.18, 0.53, 7.6, 8.4, 9.0], "r²SCAN+rVV10": [-0.3, 0.5, 7.9, 8.7, 9.2], "optB88-vdW": [-0.08, 0.61, 6.8, 7.8, 8.4], "RPBE": [0.23, 0.93, 3.4, 4.9, 6.0], "bonds_at_the_saddle": "Rh–C 2.20 Å", "log10_prefactor": 13.1}, {"step": "Rh(CH2CHCH2)(CO)2* → Rh(CH2CHCH)(CO)2* + H*", "values": "as above"}, {"step": "Rh(CH2CHCH2)(CO)2* → Rh(CH2CHCH2)(CO)2(g)", "rev-vdW-DF2": [3.27, 3.27, -15.7, -9.8, -5.7], "r²SCAN+rVV10": [3.78, 3.78, -21.2, -14.3, -9.5], "optB88-vdW": [3.25, 3.25, -15.5, -9.7, -5.5], "RPBE": [1.63, 1.63, 1.7, 4.6, 6.6], "log10_prefactor": 18.9}], "N2H4*": [{"step": "N2H4* → 2 NH2*", "values": "as above"}, {"step": "N2H4* → NH2NH* + H*", "rev-vdW-DF2": [-0.4, 0.83, 5.9, 7.1, 8.0], "r²SCAN+rVV10": [-0.5, 0.88, 5.4, 6.7, 7.6], "optB88-vdW": [-0.35, 0.86, 5.7, 6.9, 7.8], "RPBE": [-0.28, 0.88, 5.5, 6.7, 7.6], "bonds_at_the_saddle": "N–H 1.57 Å", "log10_prefactor": 14.4}, {"step": "N2H4* → N2H4(g)", "rev-vdW-DF2": [1.56, 1.56, 1.1, 3.8, 5.7], "r²SCAN+rVV10": [1.76, 1.76, -1.0, 2.1, 4.2], "optB88-vdW": [1.52, 1.52, 1.6, 4.2, 6.0], "RPBE": [0.6, 0.6, 11.4, 12.3, 12.9], "log10_prefactor": 17.6}], "CH2CHCH2*": [{"step": "CH2CHCH2* → CH2CHCH* + H*", "rev-vdW-DF2": [0.06, 0.53, 8.2, 9.0, 9.5], "r²SCAN+rVV10": [0.0, 0.5, 8.6, 9.3, 9.8], "optB88-vdW": [0.17, 0.66, 6.9, 7.9, 8.6], "RPBE": [0.19, 0.68, 6.7, 7.7, 8.4], "bonds_at_the_saddle": "C–H 1.60 Å", "log10_prefactor": 13.7}], "CO*": [{"step": "CO* → CO(g)", "values": "as above"}, {"step": "CO* → C* + O*", "rev-vdW-DF2": [0.96, 2.8, -16.9, -11.8, -8.2], "r²SCAN+rVV10": [0.79, 2.83, -17.2, -12.1, -8.4], "optB88-vdW": [1.0, 2.84, -17.4, -12.2, -8.5], "RPBE": [1.24, 3.04, -19.5, -13.9, -10.0], "bonds_at_the_saddle": "C–O 1.86 Å", "log10_prefactor": 12.8}]}, "the_precursor_alone": {"about": "One dose and purge of the precursor on the clean face at 400 °C, in rev-vdW-DF2's simulation.", "gases_given_off_less_taken_up_per_nm2": {"CO(g)": 610, "C2H2(g)": 450, "H2(g)": 310, "Rh(CH2CHCH2)(CO)2(g)": -300, "CH3CHCH2(g)": 0.23}, "left_on_each_nm2": {"CCHC*": 3.6, "C2*": 0.52, "C*": 0.12}, "one_of_its_routes": "Rh(CH2CHCH2)(CO)2(g) → Rh(s) + 3/2 C2H2(g) + 2 CO(g) + H2(g)", "steps": [{"step": "Rh(CH2CHCH2)(CO)2(g) → Rh(CH2CHCH2)(CO)2*", "values": "as above"}, {"step": "Rh(CH2CHCH2)(CO)2* → Rh(CH2CHCH2)(CO)* + CO*", "values": "as above"}, {"step": "Rh(CH2CHCH2)(CO)* → Rh(CH2CHCH2)* + CO*", "rev-vdW-DF2": [0.08, 0.19, 10.6, 11.0, 11.2], "r²SCAN+rVV10": [0.12, 0.2, 10.5, 10.9, 11.1], "optB88-vdW": [0.13, 0.2, 10.5, 10.9, 11.1], "RPBE": [0.06, 0.21, 10.4, 10.8, 11.1], "bonds_at_the_saddle": "Rh–O 3.15 Å", "log10_prefactor": 12.6}, {"step": "Rh(CH2CHCH2)* → Rh* + CH2CHCH2*", "rev-vdW-DF2": [0.16, 0.38, 8.5, 9.1, 9.5], "r²SCAN+rVV10": [0.1, 0.34, 9.0, 9.5, 9.8], "optB88-vdW": [0.17, 0.41, 8.1, 8.8, 9.2], "RPBE": [0.56, 0.82, 3.8, 5.2, 6.2], "bonds_at_the_saddle": "Rh–C 2.18 Å", "log10_prefactor": 12.4}, {"step": "CH2CHCH2* → CH2CHCH* + H*", "values": "as above"}, {"step": "CH2CHCH* → CH2CHC* + H*", "values": "as above"}, {"step": "CH2CHC* → CHCHC* + H*", "values": "as above"}, {"step": "CHCHC* → CCHC* + H*", "values": "as above"}, {"step": "CCHC* → CHC* + C*", "values": "as above"}, {"step": "CHC* + H* → C2H2*", "values": "as above"}, {"step": "CO* → CO(g)", "times": "2", "values": "as above"}, {"step": "C* + H* → CH*", "rev-vdW-DF2": [-0.28, 0.74, 5.5, 6.9, 7.8], "r²SCAN+rVV10": [-0.17, 0.82, 4.7, 6.2, 7.3], "optB88-vdW": [-0.35, 0.74, 5.5, 6.9, 7.9], "RPBE": [-0.37, 0.73, 5.6, 7.0, 8.0], "bonds_at_the_saddle": "C–H 1.61 Å", "log10_prefactor": 13.4}, {"step": "2 CH* → C2H2*", "times": "1/2", "rev-vdW-DF2": [0.46, 1.14, 0.6, 2.8, 4.3], "r²SCAN+rVV10": [0.57, 1.21, -0.1, 2.1, 3.7], "optB88-vdW": [0.4, 1.13, 0.7, 2.9, 4.4], "RPBE": [0.4, 1.13, 0.8, 2.9, 4.4], "bonds_at_the_saddle": "C–C 2.31 Å", "log10_prefactor": 12.8}, {"step": "C2H2* → C2H2(g)", "times": "3/2", "rev-vdW-DF2": [2.86, 2.86, -13.0, -7.8, -4.2], "r²SCAN+rVV10": [3.15, 3.15, -16.1, -10.4, -6.4], "optB88-vdW": [2.71, 2.71, -11.5, -6.6, -3.1], "RPBE": [2.1, 2.1, -5.0, -1.2, 1.5], "log10_prefactor": 17.3}, {"step": "2 H* → H2*, with no saddle by assumption", "values": "as above"}, {"step": "H2* → H2(g)", "values": "as above"}, {"step": "Rh* → Rh(s)", "values": "as above"}]}, "by_thermodynamics": {"about": "Each reactant's most favourable overall reaction by itself or with the film, whatever its rate, among the calculated solids and this network's gases, by rev-vdW-DF2's free energy at 300 °C.", "Rh(CH2CHCH2)(CO)2": {"reaction": "Rh(CH2CHCH2)(CO)2(g) → Rh(s) + 11/4 C(s) + CO2(g) + 5/4 CH4(g)", "electronic energy, and free energy at 200, 300 and 400 °C with each gas at 1 bar, in eV": {"rev-vdW-DF2": [-2.98, -3.39, -3.47, -3.55], "r²SCAN+rVV10": [-3.1, -3.51, -3.59, -3.67], "optB88-vdW": [-2.92, -3.33, -3.41, -3.49], "RPBE": [-2.18, -2.58, -2.67, -2.74]}, "agreement": "The functionals agree on the sign at 300 °C, where they differ by up to 0.92 eV, or 28% of its mean size."}, "N2H4": {"reaction": "N2H4(g) → 2 H2(g) + N2(g)", "electronic energy, and free energy at 200, 300 and 400 °C with each gas at 1 bar, in eV": {"rev-vdW-DF2": [-0.21, -1.88, -2.13, -2.38], "r²SCAN+rVV10": [-0.06, -1.73, -1.98, -2.23], "optB88-vdW": [-0.34, -2.0, -2.25, -2.51], "RPBE": [-0.4, -2.07, -2.32, -2.57]}, "agreement": "The functionals agree on the sign at 300 °C, where they differ by up to 0.34 eV, or 16% of its mean size."}}, "decomposition_in_the_gas": {"method": "Single points in Gaussian bases in our DFT code, on PBE0-D3(BJ) structures, for the single steps that a search with the learned potential OrbMol-v2 found likeliest. Saddles have transition-state theory's rates, and bonds that break without one a ceiling, from rejoining at every collision. The rates are for 10 Pa of the vapour in 100 Pa of N2, and are forward ones alone, so less is lost where the products rejoin. Surfaces, chains and routes of several steps aren't counted, and can be far faster. Against 5 measured rates of silanes' and aluminium alkyls' eliminations at high pressure, the rates were off by a mean factor of 18.1 in ωB97M-V, 19.8 in PBE0-D3(BJ) and 86.0 in r²SCAN-D4. As free-energy barriers, in ωB97M-V, 8 differences between them of over 0.2 eV (0.68 on average) were 29% off, and 100% had the right sign. So ωB97M-V missed our pass mark (tenfold, with differences under 50% off and 85% right in sign). No transition metal's rate was checked, nor the slowing at low pressure. These rates aren't in the simulation.", "Rh(CH2CHCH2)(CO)2": {"fastest_at_400_°C": "Rh(CH2CHCH2)(CO)2 → Rh(CH2CHCH2)(CO) + CO", "log10 of a ceiling on the calculated channels' forward rate per second at 200, 300 and 400 °C": {"ωB97M-V": [-1.3, 1.8, 3.7], "PBE0-D3(BJ)": [-3.8, 0.0, 2.5], "r²SCAN-D4": [-5.3, -1.3, 1.5], "ωB97M(2)": [-3.3, 0.4, 2.8], "CCSD(T)": [-2.2, 1.2, 3.3]}}, "N2H4": {"fastest_at_400_°C": "N2H4 → 2 NH2", "doubts": ["The total lacks N2H4 → NHNH + H2, which has no rate but may be faster."], "log10 of a ceiling on the calculated channels' forward rate per second at 200, 300 and 400 °C": {"ωB97M-V": [-16.7, -11.6, -8.0], "PBE0-D3(BJ)": [-16.1, -11.1, -7.6], "r²SCAN-D4": [-13.5, -9.0, -5.9], "ωB97M(2)": [-16.8, -11.7, -8.1], "CCSD(T)": [-15.6, -10.7, -7.3]}}}}, "simulated_growth": {"about": "Simulated every 25 °C. Growth is the metal's atoms a nm² in the last cycle, and counts from 0.15. It's unlimited, as in chemical vapour deposition, if it's over 30 or if a dose of the precursor by itself still deposits over a quarter as much after 200 to 1,900 s of it, on the shared steps, which lack any traps or routes that this cycle's add. That deposit may then still be changing, by tenfold or more. What one reactant deposits otherwise is named at about that share, and etching is a net loss of the metal. Such rates assume an endless supply of gas. Self-limited growth needn't be saturated, since the cycle may clear the residues that stop a reactant by itself. A window is where growth is self-limited, the metal's share of the deposit is within 9 at.% of the film's, the precursor doesn't go on depositing with its residues, and no foreign solid is named. One is named only if it's favoured at the end of every dose (in unlimited growth, of the precursor's), among the elements and the incomplete set of compounds, nearly all binary, that were calculated. The face also has to hold over one atom a nm² of each of its foreign elements, even if only in whole ligands, so a solid may be favoured within a window too. Of several, the one that gains most for each of its atoms is named, though another may be more stable. All four functionals put every checked deposition from a halide, a carbonyl or RuO4 too far uphill, by about half of its enthalpy's mean size, so a lack of growth, or etching, may be false even where they agree.", "doubt": "The precursor's carbon has no sink in the model's main runs, so any that stays shuts the face, and limits the growth by assumption. A lack of deposition by the precursor alone, or a window's upper end, is therefore no sign that it's stable. In the other limit, if its carbon can also become graphite with no barrier, which may be too easy, the precursor alone first goes on depositing at 200 °C in rev-vdW-DF2. Only bare C atoms and chains become graphite, so any other fragments can jam the face, and delay that by over 100 K. Growth counts as self-limited at 250 °C in rev-vdW-DF2, though it's unlimited at a lower temperature. Only thresholds tell the two apart, so it may still rise in step with the dose. Whether rev-vdW-DF2 has a window rests on which adsorbates are assumed to crowd each other.", "rev-vdW-DF2": {"outcomes": {"50 to 200 °C": "no growth of Rh, with solid C favoured", "225 °C": "unlimited growth, with solid C favoured", "275 to 650 °C": "unlimited growth, with solid C favoured"}, "°C": [100, 150, 200, 250, 300, 350, 400], "Rh in a cycle": [0, 0.021, 0.099, 5.2, 17, 81, 300], "Rh from the precursor alone, with no sink for its carbon": [0, 0, 0.053, 1.2, 13, 77, 300], "Rh from the precursor alone, if its residues can form solids, and its carbon graphite, with no barrier": [0, 0, 4.1, 6.1, 40, 430, 3400], "C left in broken ligands by its first dose": [7.2, 12, 12, 12, 12, 12, 12], "at_200_°C_where_the_cycles_give_no_growth": {"left_on_each_nm2": {"N*": 7.9, "CCHC*": 3.9, "CH*": 0.063}, "most_limiting_step": "C* + N* → CN*, in the dose and purge of N2H4. Its barrier on the bare face is 1.88 eV. Made ten times faster both ways, it raises the growth a few cycles later from 0.099 to 0.29, the most of 26 tried that pile up no residue. Over the last 20 of 200 more cycles the mean growth is 0.29 with that haste, and 0.099 without."}}, "r²SCAN+rVV10": {"outcomes": {"50 to 200 °C": "no growth of Rh, with solid C favoured", "225 to 650 °C": "unlimited growth, with solid C favoured"}, "°C": [100, 150, 200, 250, 300, 350, 400], "Rh in a cycle": [0.0079, 0.0059, 0.13, 0.62, 10, 51, 220], "Rh from the precursor alone, with no sink for its carbon": [0.009, 0, 0.043, 0.53, 6.2, 46, 220], "Rh from the precursor alone, if its residues can form solids, and its carbon graphite, with no barrier": [0.009, 0, 0.085, 5.0, 18, 170, 1400], "still_changing_in_the_last_cycle": "125 °C", "C left in broken ligands by its first dose": [7.1, 7.9, 12, 12, 12, 12, 12], "at_200_°C_where_the_cycles_give_no_growth": {"left_on_each_nm2": {"N*": 7.9, "CH3C*": 4.5, "CCHC*": 1.6, "CH*": 0.13}, "most_limiting_step": "C2H2* → C2H2(g), in the dose and purge of Rh(CH2CHCH2)(CO)2. Its barrier on the bare face is 3.15 eV. Made ten times faster both ways, it raises the growth a few cycles later from 0.13 to 0.23, the most of 18 tried that pile up no residue. Over the last 20 of 200 more cycles the mean growth is 0.23 with that haste, and 0.13 without."}}, "optB88-vdW": {"outcomes": {"50 to 175 °C": "no growth of Rh, with solid C favoured", "200 to 650 °C": "unlimited growth, with solid C favoured"}, "°C": [100, 150, 200, 250, 300, 350, 400], "Rh in a cycle": [0, 0.043, 0.24, 8.7, 73, 610, 3100], "Rh from the precursor alone, with no sink for its carbon": [0, 0.0088, 0.18, 4.6, 69, 610, 3100], "Rh from the precursor alone, if its residues can form solids, and its carbon graphite, with no barrier": [0, 0.0099, 4.2, 9.3, 90, 940, 6900], "C left in broken ligands by its first dose": [7.5, 12, 12, 12, 12, 12, 12], "at_175_°C_where_the_cycles_give_no_growth": {"left_on_each_nm2": {"N*": 8.0, "CCHC*": 3.7, "CH3C*": 0.36, "CHCHC*": 0.087}, "most_limiting_step": "CHCHC* → CHC* + CH*, in the dose and purge of Rh(CH2CHCH2)(CO)2. Its barrier on the bare face is 1.17 eV. Made ten times faster both ways, it raises the growth a few cycles later from 0.12 to 0.27, the most of 24 tried that pile up no residue. Over the last 20 of 200 more cycles the mean growth is 0.27 with that haste, and 0.12 without."}}, "RPBE": {"outcomes": {"50 to 175 °C": "no growth of Rh, with solid C favoured", "200 to 650 °C": "unlimited growth, with solid C favoured"}, "°C": [100, 150, 200, 250, 300, 350, 400], "Rh in a cycle": [0, 0.027, 0.61, 9.9, 67, 190, 370], "Rh from the precursor alone, with no sink for its carbon": [0, 0.015, 0.54, 9.2, 64, 180, 360], "Rh from the precursor alone, if its residues can form solids, and its carbon graphite, with no barrier": [0, 0.043, 4.3, 22, 390, 9000, 140000], "earlier_cycles_that_did_grow_where_the_last_doesn't,_if_ten_or_more": {"175 °C": 12}, "C left in broken ligands by its first dose": [8.1, 10, 10, 9.8, 8.8, 7.5, 6.5], "at_175_°C_where_the_cycles_give_no_growth": {"left_on_each_nm2": {"N*": 6.2, "CCHC*": 3.5}, "most_limiting_step": "CCHC* → CHC* + C*, in the dose and purge of Rh(CH2CHCH2)(CO)2. Its barrier on the bare face is 1.18 eV. Made ten times faster both ways, it raises the growth a few cycles later from 0.13 to 0.41, the most of 16 tried that pile up no residue. Over the last 20 of 200 more cycles the mean growth is 0.41 with that haste, and 0.13 without."}}, "rev-vdW-DF2, if every adsorbate crowds every other": {"50 to 175 °C": "no growth of Rh, with solid C favoured", "200 to 650 °C": "unlimited growth, with solid C favoured"}}, "one_simulated_cycle": {"about": "Cycle 4 of rev-vdW-DF2's simulation at 250 °C, on each nm². Only the largest amounts are given.", "doses": [{"dose": "Rh(CH2CHCH2)(CO)2", "gases_given_off_less_taken_up": {"CO(g)": 10, "H2(g)": 8.3, "Rh(CH2CHCH2)(CO)2(g)": -5.2, "HCN(g)": 2.0, "C2H2(g)": 1.8, "N2(g)": 0.066, "CH3CHCH2(g)": 0.0058}, "left_after_its_purge": {"N*": 7.5, "CCHC*": 3.9, "CN*": 0.076, "C2*": 0.053}}, {"dose": "N2H4", "gases_given_off_less_taken_up": {"H2(g)": 120, "N2H4(g)": -75, "N2(g)": 47, "NHNH(g)": 22, "HCN(g)": 10, "NH3(g)": 0.029}, "left_after_its_purge": {"N*": 7.8, "CN*": 1.9}}]}, "simulated_window_up_to_400_°C": {"rev-vdW-DF2": "250 °C", "r²SCAN+rVV10": "none", "optB88-vdW": "none", "RPBE": "none", "agreement": "The functionals disagree on whether there is one.", "rev-vdW-DF2, if every adsorbate crowds every other": "none", "what the precursor's own deposition leaves of each window if its carbon can also become graphite with no barrier": {"rev-vdW-DF2": "none"}, "caveat": "Within rev-vdW-DF2's window, a long dose of the precursor by itself favours solid C. It might go on decomposing on that solid, which the model can't show, so a real window may end far lower.", "solids_within_a_cycle": "At 250 °C rev-vdW-DF2 favours solid C after Rh(CH2CHCH2)(CO)2, by 1.20 eV an atom. The model keeps such atoms on top, for another dose to remove, so a real film may be less pure, or that solid."}}